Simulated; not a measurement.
{"formula": "ScAgGe", "space_group": "P-62m", "property": "Seebeck coefficient against doping and temperature", "of": {"carriers": "holes"}, "method": {"name": "Boltzmann equation at a constant relaxation time, on HSE06's bands with spin–orbit coupling, as our own script fitted them to its levels and r²SCAN's", "program": "The DFT code and BoltzTraP2 26.3.1", "known_error": "In our tests on five undoped semimetals at 300 K, it had the wrong sign in two, and missed the measured coefficients by 8 to 79 μV/K, while it gave another, Fe₂VAl, a false gap of about 1 eV. In later tests with the DFT code on ScAs and WSi₂, whose bands overlap by over 1 eV, it had the right signs, and missed their small coefficients by up to 7 μV/K. Our only test on a doped crystal whose bands overlap by over 0.1 eV in r²SCAN was Cu₃SbSe₄, which is really a semiconductor, and there it missed measured coefficients by up to 370 μV/K."}, "notes": ["BoltzTraP2 interpolated the bands from 557 k-points that symmetry leaves distinct, and misses further points near the edges by about 1 meV.", "Each mass is that of one parabolic band with as many holes and the same conductivity or Seebeck coefficient. Those are of the holes alone, and count the undoped crystal's own among them.", "The values without an axis are for grains of all orientations side by side.", "While one sign of carrier conducts, the coefficient depends on how the relaxation time changes with energy, and not on its length. The second set of values has scattering in proportion to the density of states, which in doped crystals missed measurements by more, nearly always falling short, and sometimes had the wrong sign. Among undoped semimetals it had the measured sign in CoSi, NbP, NbAs, TaAs and ScAs, but on r²SCAN's bands not in Fe₂VAl.", "Doping only moves the Fermi level in the static crystal's bands, which is crude at 10²¹ per cm³. Phonon drag and polarons are left out, and whether the crystal can be so doped or so heated isn't calculated."], "caution": "Some of these results are doubtful; see the notes after them.", "structure": {"cell": {"a": 6.886, "c": 4.027}, "sites": [["Sc", "3f", 0.4163, 0, 0], ["Ag", "3g", 0.746, 0, 0.5], ["Ge", "1a", 0, 0, 0], ["Ge", "2d", "1/3", "2/3", 0.5]], "relaxed_in": "r²SCAN", "starting_structure": "a calculated one from the Materials Project"}, "values": {"net_doping_per_cm3": [1e+18, 1e+19, 1e+20, 1e+21], "seebeck_coefficient_microvolt_per_K": {"300 K": [-22, -21, -16, 28], "600 K": [-8, -8, -1, 49], "900 K": [7, 7, 14, 58]}, "seebeck_coefficient_with_scattering_by_density_of_states_microvolt_per_K": {"300 K": [-11, -11, -5, 21], "600 K": [20, 20, 28, 36], "900 K": [38, 39, 42, 40]}, "seebeck_coefficient_by_axis_microvolt_per_K": {"a": {"300 K": [-14, -14, -6, 34], "600 K": [11, 12, 22, 58], "900 K": [29, 30, 38, 72]}, "c": {"300 K": [-25, -25, -21, 24], "600 K": [-19, -18, -13, 41], "900 K": [-6, -5, 0, 47]}}, "conductivity_over_relaxation_time_1e18_per_ohm_m_s": {"300 K": [35, 35, 33, 58], "600 K": [39, 39, 38, 58], "900 K": [44, 44, 44, 60]}, "conductivity_over_relaxation_time_by_axis_1e18_per_ohm_m_s": {"a": {"300 K": [17, 17, 16, 39], "600 K": [19, 20, 20, 38], "900 K": [23, 24, 24, 40]}, "c": {"300 K": [71, 71, 67, 96], "600 K": [77, 77, 75, 97], "900 K": [84, 84, 83, 100]}}, "undoped_seebeck_coefficient_microvolt_per_K": {"300 K": -22, "600 K": -9, "900 K": 7}, "undoped_seebeck_coefficient_with_scattering_by_density_of_states_microvolt_per_K": {"300 K": -11, "600 K": 20, "900 K": 38}, "undoped_seebeck_coefficient_by_axis_microvolt_per_K": {"a": {"300 K": -15, "600 K": 11, "900 K": 29}, "c": {"300 K": -25, "600 K": -19, "900 K": -6}}, "undoped_conductivity_over_relaxation_time_1e18_per_ohm_m_s": {"300 K": 35, "600 K": 39, "900 K": 44}, "undoped_conductivity_over_relaxation_time_by_axis_1e18_per_ohm_m_s": {"a": {"300 K": 17, "600 K": 19, "900 K": 23}, "c": {"300 K": 71, "600 K": 77, "900 K": 84}}, "undoped_carriers_of_each_sign_per_cm3": {"300 K": 2.1e+20, "600 K": 2.8e+20, "900 K": 3.8e+20}, "fermi_level_below_the_valence_band_top_eV": {"300 K": [0.23, 0.23, 0.24, 0.42], "600 K": [0.23, 0.23, 0.25, 0.42], "900 K": [0.24, 0.24, 0.25, 0.41]}, "conductivity_mass_in_electron_masses": {"300 K": [0.31, 0.31, 0.34, 0.49], "600 K": [0.38, 0.38, 0.39, 0.5], "900 K": [0.43, 0.43, 0.44, 0.52]}, "seebeck_mass_in_electron_masses": {"300 K": [0.56, 0.57, 0.63, 0.97], "600 K": [0.74, 0.74, 0.78, 0.96], "900 K": [0.83, 0.83, 0.85, 0.94]}, "highest_power_factor_over_relaxation_time_1e10_W_per_m_K2_s": {"300 K": 7.3, "600 K": 14, "900 K": 20}, "doping_at_that_power_factor_per_cm3": {"300 K": 8e+20, "600 K": 1e+21, "900 K": 1e+21}, "seebeck_coefficient_at_that_power_factor_microvolt_per_K": {"300 K": 40, "600 K": 49, "900 K": 58}, "overlap_of_these_bands_eV": 0.29}, "ground_state": {"method": "r²SCAN", "program": "dft", "energy_above_hull_meV_per_atom": 0, "magnetic_order": "none"}, "notes_on_the_results": {"notes": ["The bands are r²SCAN's, corrected by a fit to HSE06's own levels at 51 k-points. Near the edges the fit misses a point that is left out of it by about 11 meV, on average.", "The bands have an overlap of 0.29 eV, against an overlap of 0.30 eV in r²SCAN with spin–orbit coupling. A narrow gap or an overlap can change much with the method, and these results with it. HSE06 was made self-consistent on a thin k-mesh, which can widen a narrow gap by about 0.05 eV.", "Within 0.3 eV of their top, the valence bands have maxima at a point near k = (0, 0, 0.1) (2 valleys) and at a point near k = (0, 0, 0.06) (2 valleys, 0.30 eV lower). Here k is in the reciprocal axes of the conventional cell. Valleys with a barrier of under 15 meV between them count as one.", "If the real crystal has a gap, even HSE06 may leave it too narrow or closed, since the structure was relaxed without one, which can move the bonds that set it.", "The undoped crystal's own electrons and holes change the coefficient by 10 μV/K or more up to 10²⁰ per cm³ at 300 K, up to 10²⁰ at 600 K and up to 10²¹ at 900 K, and the second set's often at heavier doping and lower temperature too. Those values, of which some even have their sign reversed, hang on the overlap, and on giving electrons and holes the same relaxation time.", "The undoped values hang on the overlap, and the coefficient above all on the assumption that electrons and holes have the same relaxation time. At 600 K the two sets disagree even in its sign, so the bands alone don't settle it.", "The highest power factor is sought among the dopings of 10¹⁷ to 10²¹ per cm³ that give the coefficient the carriers' own sign, and leave the Fermi level within 0.5 eV of the overlap. At 600 and 900 K it is still rising at one of those limits. At 300, 600 and 900 K its coefficient is under 100 μV/K in size, so the carriers' own conduction of heat would leave a poor thermoelectric."]}, "run_times": {"this_property": ["r²SCAN+SOC single point with band energies, 11 runs (9 atoms, 360 k-points): from 19 s (bands at 9 k-points) to 63 s (bands at 74 k-points) on 16 vCPUs (AMD EPYC), summing to 7.2 min.", "Gaussian-process model of a hybrid's correction to the bands, 4 runs: 4 to 8 s each on 4 vCPUs (AMD EPYC), summing to 22 s.", "HSE06+SOC single point with band energies, 4 runs (9 atoms, 36 k-points, light settings): from 5.3 min (bands at 9 k-points) to 8.0 min (bands at 12 k-points) on 16 vCPUs (AMD EPYC), summing to 26 min.", "BoltzTraP2, band interpolation and Boltzmann transport (9 atoms, 20 bands, 557 irreducible k-points): 29 s on 4 vCPUs (AMD EPYC).", "BoltzTraP2, band interpolation and search for valleys (9 atoms, 20 bands, 557 irreducible k-points): 24 s on 4 vCPUs (AMD EPYC).", "Together these used 9.0 vCPU-hours."]}}